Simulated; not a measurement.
{"formula": "YCoIn", "space_group": "C2/m", "property": "magnetic ground state among collinear orders", "method": {"name": "r²SCAN", "program": "dft", "known_error": "On metals of V to Ni other than oxides and halides in our tests, it told rightly whether a magnet has a net moment or is an antiferromagnet in 82 of 96, made strong magnets' net moments 14% too large on average, and gave moments to 13 of 22 that have no magnetic order. Its competing phases and elements may have used any of our builds. Put on one zero, their energies agreed within 0.13 meV per atom in nine of ten, but about one magnetic run in fifty ended in another state."}, "notes": ["The moments are spins alone, and a site's is that within a sphere whose radius is about 0.4 of its atom's shortest bond.", "r²SCAN puts the magnetic metals Cr, Fe and Co too low in energy beside many of their compounds, so one that has been made can seem unstable, most of all where that element is among its competing phases.", "Plain r²SCAN's moments in the antiferromagnetic metals that we tested were about right where the measured ones are large, but 1 to 2 μB too high where those are about 2 μB or less. Plain r²SCAN also gives moments, small or large, to many metals that have no magnetic order."], "caution": "Some of these results are doubtful; see the notes after them.", "values": {"magnetic_order": "antiferromagnetic", "kind_of_order_is_decided_in_this_method": true, "net_moment_μB_per_formula_unit": 0.0, "site_moments_μB": {"Co": [1.56, -1.56]}, "list_of_orders": [{"order": "the ground state's order (spins opposed in none of the Co–Co pairs at 2.27 Å, all at 4.68 Å and all at 6.17 Å)", "energy_meV_per_magnetic_atom": -9.6}, {"order": "spins opposed in none of the Co–Co pairs at 2.27 Å, all at 4.68 Å and none at 6.17 Å", "energy_meV_per_magnetic_atom": -5.8}, {"order": "spins opposed in none of the Co–Co pairs at 2.27 Å, none at 4.68 Å and all at 6.17 Å", "energy_meV_per_magnetic_atom": -5.7}, {"order": "parallel spins", "energy_meV_per_magnetic_atom": 0}, {"order": "spins opposed in all of the Co–Co pairs at 2.27 Å, all at 4.68 Å and all at 6.17 Å (0.8 μB on Co)", "energy_meV_per_magnetic_atom": 165}]}, "structure": {"cell": {"a": 12.691, "b": 4.066, "c": 5.075, "beta": 103.5}, "sites": [["Y", "4i", 0.1296, 0, 0.3232], ["Co", "4i", 0.2235, 0, 0.8978], ["In", "4i", 0.422, 0, 0.2115]], "relaxed_in": "r²SCAN", "starting_structure": "a calculated one from the Alexandria database"}, "ground_state": {"method": "r²SCAN", "program": "dft", "energy_above_hull_meV_per_atom": 92}, "notes_on_the_results": {"notes": ["By their coarse meshes of k-points, the list's energies can be several meV off.", "Spins are parallel out to 4.07 Å, and opposed in all of the Co–Co pairs at 4.71 Å and in all at 5.08 Å.", "This is the lowest state found from 13 collinear starts. The list's distances and energies, per Co, are from rougher runs with fewer k-points, on the structure relaxed from parallel spins. With the two compared states relaxed and with the full k-points, this state lies 12.9 meV per Co below parallel spins. The list leaves out further states, from +106 up."]}}